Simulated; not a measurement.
{"formula": "CH3NH3F", "space_group": "R3m", "property": "band gap", "method": {"name": "HSE06, without phonons or spin–orbit coupling, but for the values that name the coupling", "program": "dft", "known_error": "In our tests on crystals of molecules or rare-gas atoms, HSE06's gap was 2 to 4.6 eV narrower than our G₀W₀'s and 3.8 narrower than one measured band gap, though 0.3 above one edge of absorption."}, "notes": ["HSE06's band edges were sought on its k-mesh, at points where the ground state's bands lie at or near their edges, and where its own levels pointed to a narrower gap. So a place that symmetry doesn't fix is usually taken from those bands, and is only rough.", "Coordinates of k are in the reciprocal axes of the conventional cell."], "caution": "The crystal's structure or ground state is in some doubt; see the notes after the results.", "values": {"band_gap_eV": 8.03, "gap_type": "indirect", "valence_top_at": "zone-boundary point k = (0.5, 0, 0.5)", "conduction_bottom_at": "Γ", "least_direct_gap_eV": 8.46, "least_direct_gap_at": "near k = (0.03, 0, 0.91)", "band_gap_with_spin_orbit_eV": 8.03}, "structure": {"cell": {"a": 4.421, "c": 12.953}, "sites": [["C", "3a", 0, 0, 0], ["H", "9b", 0.1291, 0.8709, 0.141], ["H", "9b", 0.1995, 0.8005, 0.638], ["N", "3a", 0, 0, 0.1143], ["F", "3a", 0, 0, 0.5013]], "relaxed_in": "r²SCAN+rVV10", "starting_structure": "a calculated one from the Open Quantum Materials Database"}, "ground_state": {"method": "r²SCAN+rVV10", "program": "dft", "energy_above_hull_meV_per_atom": 72, "band_gap_eV": 6.64, "magnetic_order": "none"}, "notes_on_the_results": {"notes": ["Spin–orbit coupling doesn't change the gap in r²SCAN on this structure, and so is taken not to change HSE06's.", "The remaining notes are on the crystal's structure and ground state.", "Learned potentials relaxed some other structures of this formula and put them higher, and DFT didn't calculate them, so one may still be lower."]}, "run_times": {"this_property": ["HSE06 single point with band energies (9 atoms, 108 k-points, bands at 3 k-points): 7 s on 16 vCPUs (Intel Xeon).", "r²SCAN single point, 2 runs (9 atoms): 5 s (5×5×5 k-mesh) and 15 s (675 k-points) on 4 vCPUs (Intel Xeon).", "r²SCAN single point with band energies, 4 runs (9 atoms, 5×5×5 k-mesh): from 5 s (bands at 15 k-points) to 12 s (bands at 95 k-points) on 4 vCPUs (Intel Xeon), summing to 34 s.", "r²SCAN+SOC single point with band energies (9 atoms, 5×5×5 k-mesh, with a search for the band edges over many further k-points): 6 s on 16 vCPUs (Intel Xeon).", "Together these used 7.1 vCPU-minutes.", "Of these, the runs added for a study of the band edges with spin–orbit coupling (methods run: r²SCAN, r²SCAN+SOC) used 5.2 vCPU-minutes.", "A calculation may also rest on runs that weren't added for it."]}}